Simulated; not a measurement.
{"formula": "K2MgMo2O8·2H2O", "space_group": "P-1", "property": "orbital make-up of the electronic states", "method": {"name": "r²SCAN, with Löwdin's projections of the states", "program": "our DFT code", "known_error": "In our tests on 61 crystals, our DFT code and VASP agreed within 0.05 eV on a centre and 1 point on a share nine times in ten, but another choice of orbitals often changes a share by 10 to 60% of itself, and typically moves a centre by 0.1 eV, or by 0.3 for an early metal's d and 0.7 for a metal's p."}, "notes": ["Our DFT code projects the states on free atoms' orbitals, made orthogonal by Löwdin's method, and our own script averages over energy, so counts and shares are approximate.", "A shell's centre is the mean energy of the middle 80% of its filled states, over all its element's atoms, and its marks are the means around their 10% and 90% points. Its count includes its share of the bonds, so a formally empty shell has one too.", "What a shell has below the lowest energy that is counted, as in the 2s bands of N, O and F, is left out, so its count can be short.", "Energies are from the valence-band top, and states are counted down to −12 eV, or −17 for K 3p. A shell may have gaps between its marks, so its centre is a mean and needn't be a level. Weight in a distant band can pull a mark far out, and the centre too.", "The shares of the highest filled and the lowest empty state are means over any states that are degenerate with them. Those within 0.3 eV can differ, since a flatter band nearby can outweigh that state.", "The rest of the states lies in shells that aren't named, such as most elements' outer s, or in no orbital, as between the atoms. Most metals' empty p shells aren't projected on, so their neighbours' counts and shares take in part of that weight.", "The remaining notes are on the crystal's structure and ground state.", "In a wide-gap oxide of Ti, V, Nb, Ta, Mo or W, the gap in r²SCAN is typically 0 to 15% below the measured edge of absorption, by our tests."], "caution": "The crystal's structure or ground state is in some doubt; see the notes after the results.", "structure": {"cell": {"a": 5.862, "b": 6.486, "c": 7.7, "alpha": 110.9, "beta": 96.28, "gamma": 109.25}, "sites": [["K", "2i", 0.3383, 0.7108, 0.2425], ["Mg", "1a", 0, 0, 0], ["Mo", "2i", 0.3281, 0.6634, 0.7619], ["O", "2i", 0.0515, 0.986, 0.2672], ["O", "2i", 0.1007, 0.7055, 0.8917], ["O", "2i", 0.2378, 0.3507, 0.6255], ["O", "2i", 0.3547, 0.8128, 0.613], ["O", "2i", 0.3783, 0.2318, 0.0722], ["H", "2i", 0.0745, 0.1317, 0.7041], ["H", "2i", 0.123, 0.1314, 0.389]], "relaxed_in": "r²SCAN", "starting_structure": "a calculated one from the Materials Project"}, "values": {"filled_shells": {"K 3p": {"electrons_per_atom": 6.0, "centre_eV": -10.47, "lower_mark_eV": -10.5, "upper_mark_eV": -10.4}, "Mo 4d": {"electrons_per_atom": 3.5, "centre_eV": -3.12, "lower_mark_eV": -3.7, "upper_mark_eV": -2.7}, "O 2p": {"electrons_per_atom": 4.9, "centre_eV": -1.71, "lower_mark_eV": -4.6, "upper_mark_eV": -0.3}, "H 1s": {"electrons_per_atom": 0.3, "centre_eV": -6.35, "lower_mark_eV": -6.8, "upper_mark_eV": -3.8}}, "shares_within_0.3_eV_of_the_valence_band_top_percent": {"O 2p": 98, "the rest": 2}, "shares_within_0.3_eV_of_the_conduction_band_bottom_percent": {"Mo 4d": 55, "O 2p": 37, "H 1s": 1, "the rest": 7}, "shares_of_the_highest_filled_state_percent": {"O 2p": 99, "the rest": 1}, "shares_of_the_lowest_empty_state_percent": {"Mo 4d": 54, "O 2p": 31, "H 1s": 2, "the rest": 12}}, "ground_state": {"method": "r²SCAN", "program": "our DFT code", "energy_above_hull_meV_per_atom": 0, "magnetic_order": "none"}, "notes_on_the_results": {"notes": ["The highest energy at which K 3p holds most of the states is −10.37 eV, and the next band begins 3.60 eV above that.", "The remaining notes are on the crystal's structure and ground state.", "Learned potentials relaxed some other structures of this formula and put them higher, and DFT didn't calculate them, so one may still be lower."]}, "run_times": {"this_property": ["Our DFT code, r²SCAN single point with density of states (19 atoms, 100 k-points, 880-point k-mesh for the density of states): 48 s on 16 vCPUs (AMD EPYC)."]}}